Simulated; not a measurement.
{"molecule": "MoCl(NMe2)", "what": "How chloro(dimethylamido)molybdenum ionises, takes up an electron and breaks into ions, in the gas", "formula": "C2H6ClMoN", "ligands": {"NMe2": "dimethylamido"}, "about": "Each species is calculated as one molecule in vacuum, in its lowest form found. Molecules are chosen to fill series, and some have never been made.", "series": ["The ions of MCl(NMe2), in the gas", "The ions of MoClX, in the gas", "The ions of MoOₙCl(NMe2), in the gas", "The ions of MoClₙ(NMe2), in the gas", "The ions of MoCl₂₋ₙ(NMe2)ₙ, in the gas", "Ions by the loss of Cl from MCl(NMe2), in the gas", "Ions by the loss of Cl from MoClX, in the gas", "Ions by the loss of Cl from MoOₙCl(NMe2), in the gas", "Ions by the loss of Cl from MoClₙ(NMe2), in the gas", "Ions by the loss of NMe2 from MCl(NMe2), in the gas", "Ions by the loss of X from MoClX, in the gas", "Ions by the loss of NMe2 from MoOₙCl(NMe2), in the gas", "Ions by the loss of NMe2 from MoClₙ(NMe2), in the gas"], "method": {"program": "PySCF 2.15.1, with density fitting. Our own code converges most of its orbitals, by direct minimisation, moves the atoms, and does some of its sums in a faster order.", "structures": "Relaxed in ωB97X-D3(BJ) and def2-TZVP (def2-SVP on C and H past 12 atoms), with core potentials beyond Kr, and with diffuse s and p functions for an anion. Differences of its forces gave the harmonic vibrations. Hirshfeld's charges and spins rest on spherical, spin-restricted Hartree–Fock atoms in their ground configurations, with fractional fillings.", "search": "A neutral's shapes, conformers and spins were searched with the learned potential OrbMol-v2, and then with DFT. Each ion was relaxed in its likely spins, first in def2-SVP, from the neutral's structure, from forms that the potential proposed and, with up to 8 atoms, from stretched and bent ones. NMe2⁺ also started with a hydrogen moved on to the radical's N, O or S. An ion is given in the lowest form that any start reached, even if its bonds changed. Other isomers weren't searched for, and may lie lower.", "energies": "Differences of single points on those structures, with all electrons and scalar relativity (X2C), in x2c-TZVPPall with diffuse s, p and d functions (on H, x2c-TZVPall with a diffuse s). Each electronic state is the lowest found in ωB97X-D3(BJ), and the other methods start from it. Open shells are unrestricted, and so is a singlet where that was found to lower it. The main method is ωB97M-V, whose VV10 term is added after convergence, and B2GP-PLYP is a double hybrid. Each species has the spin that is lowest in ωB97M-V, unless all three other functionals put another lower. PBE0, and r²SCAN more so, tend to spread a hole or an extra electron too widely, which makes such ions too stable. An anion counts only if it holds its electron, in ωB97M-V and at its own structure, since the energy of one that doesn't depends on the basis.", "CCSD(T)": "On BHandHLYP's determinant of the same state, in x2c-QZVPPall with diffuse s to f functions (on H, x2c-TZVPPall with diffuse s and p). The empty orbitals are cut to the natural ones with fillings over about 10⁻⁴, and MP2 adds the rest. The valence is correlated, with the outer core of groups 1 to 12 and the filled d shell of groups 13 and 14. It isn't extrapolated to a complete basis.", "shared_terms": "Every method's value includes the same spin–orbit shift, from two-component X2C with Boettger's screening, in a split-valence basis, with 30% exact and 70% non-collinear Slater exchange, whose spin part is scaled where a transition metal's spin would otherwise change. In tests that scaling itself lowered a state by up to 0.14 eV (2% of an ionisation energy), and which states had it isn't recorded. The shift can also miss much of a degenerate level's lowering, which matters most in small radicals of heavy metals. Adiabatic values and thresholds are for 0 K, with the same unscaled zero-point energies. Vertical ones have none. An affinity is positive where the anion lies below the neutral.", "neutrals_whose_search_was_refined_in_PBE0-D3(BJ)_in_dft": ["MoCl", "NMe2"]}, "checks_against_measurements": ["On 24 measured vertical ionisation energies of transition metals' compounds (d⁰ and d¹⁰ halides and oxides, metallocenes and two carbonyls), ωB97M-V is off by a mean of 0.22 eV (2.3%), which passes the limit of 5% that was set beforehand, as do its trends. It had no case like this one, so this counts as unchecked.", "On 23 measured adiabatic ionisation energies of transition metals' compounds (small oxides, carbonyls, Cp compounds and three monofluorides), ωB97M-V is off by a mean of 0.22 eV (2.9%), which passes the limit of 5% that was set beforehand, as do its trends. It had no case like this one, so this counts as unchecked.", "On 36 measured adiabatic electron affinities of transition metals' compounds (mostly oxides and carbonyls, with only two halides), ωB97M-V is off by a mean of 0.20 eV (9.8%), which passes the limit of 12% that was set beforehand, as do its trends. It had no case like this one, so this counts as unchecked.", "On 14 measured vertical detachment energies (two thirds of them of metal halides' closed-shell anions), ωB97M-V is off by a mean of 0.13 eV (2.7%), but that is too few to judge. It gave no value for 1 more. Its mean signed error is -2.0%, and its largest is 0.22 eV. Its differences between related molecules are 17% off, and 5 of the 5 that are clearly not zero have the right sign. The other methods' mean errors are PBE0-D3(BJ) 11.1% on 14, r²SCAN-D4 15.0% on 14, B2GP-PLYP-D3(BJ) 5.4% on 14, CCSD(T) 1.2% on 14.", "On 16 measured thresholds of dissociative ionisation (of halomethanes, three hydrides and three carbonyls), ωB97M-V is off by a mean of 0.25 eV (2.1%), which passes the limit of 3% that was set beforehand, as do its trends. It had no case like this one, so this counts as unchecked.", "Vertical affinities and the other thresholds have no check of their own."], "check_of_the_search": "120 of these molecules, of up to 25 atoms, were drawn at random and calculated again from other starts, with twice the search. Of 63 main-group ones, 59 kept their ionisation energies and adiabatic affinity within 0.05 eV (about 0.5% of an ionisation energy), and in 1 a value changed by over 0.2 eV or only one search found the ion. Of 57 with a transition metal, 54 kept their ionisation energies and adiabatic affinity within 0.05 eV (about 0.5% of an ionisation energy), and in none a value changed by over 0.2 eV or only one search found the ion.", "check_in_a_second_code": "Psi4 1.11 repeated ωB97M-V's single points for 56 small molecules drawn at random, from its own first guess and with no search for the electronic state. Of 99 adiabatic ionisation energies and affinities, 88 agree within 0.02 eV (about 0.2% of an ionisation energy, or 1% of an affinity), and 9 differ by over 0.1 eV. In 8 of those Psi4's total energies are the higher, as they would be if it stopped in a higher state. The median difference is 0.3 meV. ", "doubts": ["Some of these results are doubtful; see the notes after them."], "ionisation": {"vertical_ionisation_energy": {"eV": {"ωB97M-V": 7.48, "PBE0-D3(BJ)": 7.49, "r²SCAN-D4": 7.54, "B2GP-PLYP-D3(BJ)": 7.66, "CCSD(T)": 7.6}, "agreement": "They agree on its sign, and span 0.18 eV (2% of ωB97M-V's).", "of_which_eV": {"spin–orbit": 0.0}}, "adiabatic_ionisation_energy": {"eV": {"ωB97M-V": 6.9, "PBE0-D3(BJ)": 6.86, "r²SCAN-D4": 6.79, "B2GP-PLYP-D3(BJ)": 6.87, "CCSD(T)": 6.9}, "agreement": "They agree on its sign, and span 0.11 eV (2% of ωB97M-V's).", "of_which_eV": {"zero-point": 0.01, "spin–orbit": 0.0}}, "the_ion's_relaxation_from_the_neutral's_structure_in_ωB97M-V_eV": -0.59, "the_orbital_that_is_emptied_in_ωB97M-V": {"percent_on": {"Mo 5s": 40, "Mo 4d": 40, "N 2p": 10, "beyond the free atoms' filled and partly filled shells": 6}, "rms_radius_Å": 1.7, "without_that_electron_it_is_a": "quartet"}}, "attachment": {"vertical_electron_affinity": {"eV": {"ωB97M-V": 0.82, "PBE0-D3(BJ)": 0.54, "r²SCAN-D4": 0.47, "B2GP-PLYP-D3(BJ)": 0.64, "CCSD(T)": 0.78}, "agreement": "They agree on its sign, and span 0.35 eV (43% of ωB97M-V's).", "of_which_eV": {"spin–orbit": 0.0}}, "adiabatic_electron_affinity": {"eV": {"ωB97M-V": 1.07, "PBE0-D3(BJ)": 1.07, "r²SCAN-D4": 1.01, "B2GP-PLYP-D3(BJ)": 0.99, "CCSD(T)": 1.07}, "agreement": "They agree on its sign, and span 0.08 eV (7% of ωB97M-V's).", "of_which_eV": {"zero-point": 0.08, "spin–orbit": 0.0}}, "anion's_vertical_detachment_energy": {"eV": {"ωB97M-V": 1.42, "PBE0-D3(BJ)": 1.39, "r²SCAN-D4": 1.28, "B2GP-PLYP-D3(BJ)": 1.39, "CCSD(T)": 1.39}, "agreement": "They agree on its sign, and span 0.14 eV (10% of ωB97M-V's).", "of_which_eV": {"spin–orbit": 0.0}}, "the_ion's_relaxation_from_the_neutral's_structure_in_ωB97M-V_eV": -0.17, "the_extra_electron's_orbital_in_the_relaxed_anion_in_ωB97M-V": {"percent_on": {"Mo 4d": 55, "N 2p": 29, "H 1s": 7, "Cl 3p": 5}, "rms_radius_Å": 1.9, "without_that_electron_it_is_a": "quintet"}}, "breaking": {"a_threshold_is": "The least energy that an electron has to bring, for two parts at rest in their lowest forms. An ion can appear later than that, since no barrier or rate of breaking is calculated, and attachment happens only at the molecule's resonances, which aren't calculated either. A negative threshold means that the step gives out energy. To break a bond into neutrals or an ion pair, an electron usually has to excite the molecule first, which can take several eV more than the energy given. Only the breaks that are listed were calculated, and another, such as one within a ligand or the loss of H2 or HX, may need less.", "breaks": [{"parts": [{"species": "Mo(NMe2)", "name": "(dimethylamido)molybdenum", "spins": {"Mo(NMe2)": "sextet", "Mo(NMe2)⁺": "quintet", "Mo(NMe2)⁻": "quintet"}, "in_ωB97M-V_eV": {"adiabatic ionisation energy": 6.14, "adiabatic electron affinity": 0.66}}, {"species": "Cl", "name": "chlorine atom", "spins": {"Cl": "doublet", "Cl⁺": "triplet", "Cl⁻": "singlet"}, "in_ωB97M-V_eV": {"adiabatic ionisation energy": 12.99, "adiabatic electron affinity": 3.59}}], "thresholds": [{"bond dissociation energy at 0 K": "MoCl(NMe2) → Mo(NMe2) + Cl", "eV": {"ωB97M-V": 4.59, "PBE0-D3(BJ)": 4.56, "r²SCAN-D4": 4.61, "B2GP-PLYP-D3(BJ)": 4.66, "CCSD(T)": 4.64}, "agreement": "They agree on its sign, and span 0.10 eV (2% of ωB97M-V's).", "of_which_eV": {"zero-point": -0.06, "spin–orbit": -0.04}}, {"dissociative ionisation": "e⁻ + MoCl(NMe2) → Mo(NMe2)⁺ + Cl + 2 e⁻", "eV": {"ωB97M-V": 10.73, "PBE0-D3(BJ)": 10.65, "r²SCAN-D4": 10.67, "B2GP-PLYP-D3(BJ)": 10.8, "CCSD(T)": 10.71}, "agreement": "They agree on its sign, and span 0.15 eV (1% of ωB97M-V's).", "of_which_eV": {"zero-point": -0.03, "spin–orbit": -0.04}, "dissociation_energy_of_MoCl(NMe2)⁺_into_these_in_ωB97M-V_eV": 3.82}, {"dissociative ionisation": "e⁻ + MoCl(NMe2) → Mo(NMe2) + Cl⁺ + 2 e⁻", "eV": {"ωB97M-V": 17.58, "PBE0-D3(BJ)": 17.53, "r²SCAN-D4": 17.63, "B2GP-PLYP-D3(BJ)": 17.54, "CCSD(T)": 17.54}, "agreement": "They agree on its sign, and span 0.10 eV (1% of ωB97M-V's).", "of_which_eV": {"zero-point": -0.06, "spin–orbit": -0.01}, "dissociation_energy_of_MoCl(NMe2)⁺_into_these_in_ωB97M-V_eV": 10.67}, {"dissociative attachment": "e⁻ + MoCl(NMe2) → Mo(NMe2)⁻ + Cl", "eV": {"ωB97M-V": 3.93, "PBE0-D3(BJ)": 4.15, "r²SCAN-D4": 4.21, "B2GP-PLYP-D3(BJ)": 4.15, "CCSD(T)": 3.94}, "agreement": "They agree on its sign, and span 0.28 eV (7% of ωB97M-V's).", "of_which_eV": {"zero-point": -0.09, "spin–orbit": -0.04}, "dissociation_energy_of_MoCl(NMe2)⁻_into_these_in_ωB97M-V_eV": 5.0}, {"dissociative attachment": "e⁻ + MoCl(NMe2) → Mo(NMe2) + Cl⁻", "eV": {"ωB97M-V": 1.0, "PBE0-D3(BJ)": 1.04, "r²SCAN-D4": 1.04, "B2GP-PLYP-D3(BJ)": 1.15, "CCSD(T)": 1.12}, "agreement": "They agree on its sign, and span 0.15 eV (15% of ωB97M-V's).", "of_which_eV": {"zero-point": -0.06, "spin–orbit": 0.0}, "dissociation_energy_of_MoCl(NMe2)⁻_into_these_in_ωB97M-V_eV": 2.07}, {"ion pair": "e⁻ + MoCl(NMe2) → Mo(NMe2)⁺ + Cl⁻ + e⁻", "eV": {"ωB97M-V": 7.14, "PBE0-D3(BJ)": 7.13, "r²SCAN-D4": 7.1, "B2GP-PLYP-D3(BJ)": 7.29, "CCSD(T)": 7.18}, "agreement": "They agree on its sign, and span 0.19 eV (3% of ωB97M-V's).", "of_which_eV": {"zero-point": -0.03, "spin–orbit": 0.0}}]}, {"parts": [{"species": "MoCl", "name": "molybdenum monochloride", "spins": {"MoCl": "sextet", "MoCl⁺": "quintet", "MoCl⁻": "septet"}, "in_ωB97M-V_eV": {"adiabatic ionisation energy": 7.99, "adiabatic electron affinity": 1.12}}, {"species": "NMe2", "name": "dimethylaminyl radical", "spins": {"NMe2": "doublet", "NMe2⁺": "singlet", "NMe2⁻": "singlet"}, "in_ωB97M-V_eV": {"adiabatic ionisation energy, to NMe2⁺ (rearranged)": 5.76, "adiabatic electron affinity": 0.47}, "notes": ["NMe2⁺ has 1 stretched or broken C–H bond (1.97 Å) and 1 new N–H contact at a bonding distance (1.02 Å).", "In the search's def2-SVP, the lowest form with the neutral's bonds is a triplet 3.2 eV higher, which may not be a minimum."]}], "thresholds": [{"bond dissociation energy at 0 K": "MoCl(NMe2) → MoCl + NMe2", "eV": {"ωB97M-V": 2.92, "PBE0-D3(BJ)": 2.92, "r²SCAN-D4": 2.9, "B2GP-PLYP-D3(BJ)": 3.15, "CCSD(T)": 3.16}, "agreement": "They agree on its sign, and span 0.26 eV (9% of ωB97M-V's).", "of_which_eV": {"zero-point": -0.12, "spin–orbit": 0.0}}, {"dissociative ionisation": "e⁻ + MoCl(NMe2) → MoCl⁺ + NMe2 + 2 e⁻", "eV": {"ωB97M-V": 10.92, "PBE0-D3(BJ)": 11.06, "r²SCAN-D4": 11.21, "B2GP-PLYP-D3(BJ)": 11.18, "CCSD(T)": 11.3}, "agreement": "They agree on its sign, and span 0.38 eV (3% of ωB97M-V's).", "of_which_eV": {"zero-point": -0.12, "spin–orbit": -0.05}, "dissociation_energy_of_MoCl(NMe2)⁺_into_these_in_ωB97M-V_eV": 4.01}, {"dissociative ionisation": "e⁻ + MoCl(NMe2) → MoCl + NMe2⁺ (rearranged) + 2 e⁻", "eV": {"ωB97M-V": 8.68, "PBE0-D3(BJ)": 8.81, "r²SCAN-D4": 8.89, "B2GP-PLYP-D3(BJ)": 8.88, "CCSD(T)": 8.89}, "agreement": "They agree on its sign, and span 0.21 eV (2% of ωB97M-V's).", "of_which_eV": {"zero-point": 0.03, "spin–orbit": 0.0}, "dissociation_energy_of_MoCl(NMe2)⁺_into_these_in_ωB97M-V_eV": 1.77}, {"dissociative attachment": "e⁻ + MoCl(NMe2) → MoCl⁻ + NMe2", "eV": {"ωB97M-V": 1.8, "PBE0-D3(BJ)": 1.78, "r²SCAN-D4": 1.73, "B2GP-PLYP-D3(BJ)": 2.07, "CCSD(T)": 1.93}, "agreement": "They agree on its sign, and span 0.34 eV (19% of ωB97M-V's).", "of_which_eV": {"zero-point": -0.13, "spin–orbit": 0.0}, "dissociation_energy_of_MoCl(NMe2)⁻_into_these_in_ωB97M-V_eV": 2.87}, {"dissociative attachment": "e⁻ + MoCl(NMe2) → MoCl + NMe2⁻", "eV": {"ωB97M-V": 2.46, "PBE0-D3(BJ)": 2.52, "r²SCAN-D4": 2.5, "B2GP-PLYP-D3(BJ)": 2.68, "CCSD(T)": 2.65}, "agreement": "They agree on its sign, and span 0.22 eV (9% of ωB97M-V's).", "of_which_eV": {"zero-point": -0.2, "spin–orbit": 0.0}, "dissociation_energy_of_MoCl(NMe2)⁻_into_these_in_ωB97M-V_eV": 3.52}, {"ion pair": "e⁻ + MoCl(NMe2) → MoCl⁻ + NMe2⁺ (rearranged) + e⁻", "eV": {"ωB97M-V": 7.56, "PBE0-D3(BJ)": 7.67, "r²SCAN-D4": 7.72, "B2GP-PLYP-D3(BJ)": 7.8, "CCSD(T)": 7.66}, "agreement": "They agree on its sign, and span 0.24 eV (3% of ωB97M-V's).", "of_which_eV": {"zero-point": 0.02, "spin–orbit": 0.0}}]}], "notes": ["In ωB97M-V the lowest dissociative ionisation here is e⁻ + MoCl(NMe2) → MoCl + NMe2⁺ (rearranged) + 2 e⁻, at 8.68 eV. It's the lowest in the other methods too.", "Of the thresholds given, the lowest whose ion keeps its own bonds is e⁻ + MoCl(NMe2) → Mo(NMe2)⁺ + Cl + 2 e⁻, at 10.73 eV.", "In ωB97M-V the lowest dissociative attachment here is e⁻ + MoCl(NMe2) → Mo(NMe2) + Cl⁻, at 1.00 eV. It's the lowest in the other methods too."]}, "structures": [{"species": "MoCl(NMe2)", "spin": "quintet", "⟨S²⟩_in_ωB97M-V": 6.03, "spins_relaxed": ["singlet", "triplet", "quintet"], "electronic_energies_of_other_low_spins_over_this_one_eV": {"triplet": {"ωB97M-V": 0.48, "PBE0-D3(BJ)": 0.82, "r²SCAN-D4": 0.91, "B2GP-PLYP-D3(BJ)": 0.57}}, "starts_relaxed": {"by the learned potential": 58, "by DFT": 3}, "in_ωB97X-D3(BJ)": {"parts": [{"part": "Mo", "count": 1, "Hirshfeld_charge_e": 0.43, "Hirshfeld_spin": 3.77}, {"part": "Cl", "count": 1, "distances_Å": {"Mo–Cl": 2.314}, "Hirshfeld_charge_e": -0.33, "Hirshfeld_spin": 0.12}, {"part": "NMe2", "count": 1, "distances_Å": {"Mo–N": 1.925}, "Hirshfeld_charge_e": -0.11, "Hirshfeld_spin": 0.11}], "angles_degrees": {"Cl–Mo–N": [139]}, "zero_point_energy_eV": 2.262, "atoms_Å": "Mo 0.000 0.000 0.000; Cl -1.385 1.626 0.891; C 2.731 0.238 -1.158; N 1.349 -0.166 -1.363; C 1.027 -0.314 -2.773; H 3.415 -0.542 -1.514; H 2.961 1.165 -1.699; H 2.929 0.400 -0.096; H -0.031 -0.557 -2.900; H 1.240 0.608 -3.331; H 1.616 -1.125 -3.218"}}, {"species": "MoCl(NMe2)⁺", "spin": "quartet", "⟨S²⟩_in_ωB97M-V": 3.81, "spins_relaxed": ["doublet", "quartet", "sextet"], "starts_relaxed": {"by the learned potential": 44, "by DFT": 6}, "in_ωB97X-D3(BJ)": {"parts": [{"part": "Mo", "count": 1, "Hirshfeld_charge_e": 0.79, "Hirshfeld_spin": 2.91}, {"part": "Cl", "count": 1, "distances_Å": {"Mo–Cl": 2.211}, "Hirshfeld_charge_e": -0.11, "Hirshfeld_spin": 0.13}, {"part": "NMe2", "count": 1, "distances_Å": {"Mo–N": 1.823}, "Hirshfeld_charge_e": 0.32, "Hirshfeld_spin": -0.03}], "angles_degrees": {"Cl–Mo–N": [127]}, "zero_point_energy_eV": 2.273, "atoms_Å": "Mo 0.000 0.000 0.000; Cl -2.021 0.655 -0.616; C 1.916 2.412 -0.076; N 1.496 1.034 0.127; C 2.472 0.042 0.571; H 2.701 2.444 -0.836; H 1.061 3.000 -0.405; H 2.304 2.814 0.863; H 3.275 -0.084 -0.157; H 2.866 0.282 1.560; H 1.971 -0.956 0.664"}}, {"species": "MoCl(NMe2)⁻", "spin": "sextet", "⟨S²⟩_in_ωB97M-V": 8.76, "spins_relaxed": ["doublet", "quartet", "sextet"], "electronic_energies_of_other_low_spins_over_this_one_eV": {"quartet": {"ωB97M-V": 0.03, "PBE0-D3(BJ)": 0.38, "r²SCAN-D4": 0.41, "B2GP-PLYP-D3(BJ)": 0.1}}, "starts_relaxed": {"by the learned potential": 44, "by DFT": 5}, "in_ωB97X-D3(BJ)": {"parts": [{"part": "Mo", "count": 1, "Hirshfeld_charge_e": 0.06, "Hirshfeld_spin": 4.6}, {"part": "Cl", "count": 1, "distances_Å": {"Mo–Cl": 2.474}, "Hirshfeld_charge_e": -0.54, "Hirshfeld_spin": 0.15}, {"part": "NMe2", "count": 1, "distances_Å": {"Mo–N": 2.107}, "Hirshfeld_charge_e": -0.53, "Hirshfeld_spin": 0.25}], "angles_degrees": {"Cl–Mo–N": [180]}, "zero_point_energy_eV": 2.182, "atoms_Å": "Mo 0.000 0.000 0.000; Cl 1.325 0.610 -1.998; C -0.608 -0.578 3.037; N -1.126 -0.520 1.703; C -2.522 -0.841 1.690; H -1.113 0.132 3.728; H -0.721 -1.582 3.501; H 0.460 -0.335 3.049; H -2.735 -1.860 2.082; H -2.921 -0.798 0.671; H -3.132 -0.147 2.310"}}], "notes_on_the_results": {"doubts": ["ωB97M-V is 0.38 eV from CCSD(T) for e⁻ + MoCl(NMe2) → MoCl⁺ + NMe2 + 2 e⁻, so the main value is unsure.", "The quartet of MoCl(NMe2)⁻ lies too close to its sextet to be sure of its spin.", "In the reference determinant of B2GP-PLYP-D3(BJ), Mo(NMe2)⁻ is a mixture of spins (⟨S²⟩ is 6.49, against 6.00 for a pure quintet), which makes B2GP-PLYP-D3(BJ) less sure.", "The quintet of MoCl⁻ lies too close to its septet to be sure of its spin.", "In the reference determinant of B2GP-PLYP-D3(BJ), MoCl(NMe2)⁺ at the neutral's structure is a mixture of spins (⟨S²⟩ is 4.18, against 3.75 for a pure quartet), which makes B2GP-PLYP-D3(BJ) less sure.", "In the reference determinant of B2GP-PLYP-D3(BJ), MoCl(NMe2)⁻ at the neutral's structure is a mixture of spins (⟨S²⟩ is 4.13, against 3.75 for a pure quartet), which makes B2GP-PLYP-D3(BJ) less sure."]}, "run_times": ["search over shapes, conformers and spins, with the learned potential OrbMol-v2, 2 runs (10 to 11 atoms): 32 s each on 4 vCPUs (AMD EPYC, Intel Xeon).", "ωB97X-D3(BJ) relaxations of a neutral species, with its vibrations, and its single points in four functionals and with spin–orbit coupling, and its ions at that structure, its Hartree–Fock orbitals and its dipole in small fields, in PySCF (11 atoms): 1,150 s on 8 vCPUs (AMD EPYC).", "CCSD(T) in a quadruple-zeta basis, in PySCF, 12 runs (10 to 11 atoms): 398 to 2,723 s each on 16 vCPUs (AMD EPYC, Intel Xeon).", "search over the ions' shapes, conformers and spins, with the learned potential OrbMol-v2, 3 runs (9 to 11 atoms): 53 to 78 s each on 4 vCPUs (AMD EPYC).", "ωB97X-D3(BJ) relaxations of a cation, with its vibrations, and its single points in four functionals and with spin–orbit coupling, in PySCF (11 atoms): 798 s on 8 vCPUs (AMD EPYC).", "ωB97X-D3(BJ) relaxations of an anion, with its vibrations, and its single points in four functionals and with spin–orbit coupling, in PySCF (11 atoms): 1,104 s on 8 vCPUs (AMD EPYC).", "ωB97X-D3(BJ) relaxations of a neutral species, with its vibrations, and its single points in four functionals and with spin–orbit coupling, and its ions at that structure, its Hartree–Fock orbitals and its dipole in small fields, in PySCF, 4 runs (1 to 10 atoms): 20 to 1,298 s each on 4 vCPUs (AMD EPYC).", "ωB97X-D3(BJ) relaxations of a cation, with its vibrations, and its single points in four functionals and with spin–orbit coupling, in PySCF, 4 runs (1 to 10 atoms): 14 to 642 s each on 4 vCPUs (AMD EPYC, Intel Xeon).", "ωB97X-D3(BJ) relaxations of an anion, with its vibrations, and its single points in four functionals and with spin–orbit coupling, in PySCF, 4 runs (1 to 10 atoms): 13 to 1,327 s each on 4 vCPUs (AMD EPYC).", "CCSD(T) in a quadruple-zeta basis, in PySCF, 6 runs (1 to 9 atoms): 6 to 250 s each on 4 vCPUs (AMD EPYC, Intel Xeon).", "CCSD(T) in a quadruple-zeta basis, in PySCF, 3 runs (2 atoms): 37 to 220 s each on 8 vCPUs (AMD EPYC, Intel Xeon)."]}